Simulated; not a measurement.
{"formula": "Fe3Rh3Pd2", "space_group": "Immm", "property": "magnetic moments under pressure", "method": {"name": "r²SCAN, from cells of slightly less and more volume with the shape and atoms relaxed, at 0 K", "program": "dft", "known_error": "In our tests of r²SCAN on three strongly magnetic metals, the net moment's fall with pressure was within 12% of the measured one in two of them, but three times too small in YFe₂, and in 29 crystals whose d ln m/d ln V was 1 or more, another meta-GGA found no magnetic order in half, and typically differed by a factor of two in the rest."}, "notes": ["The remaining notes are on the crystal's structure and ground state.", "r²SCAN puts the magnetic metals Cr, Fe and Co too low in energy beside many of their compounds, so one that has been made can seem unstable, most of all where that element is among its competing phases.", "r²SCAN can give a metal moments that are too large, or that the real one lacks, and can choose the wrong order."], "caution": "Some of these results are doubtful; see the notes after them.", "structure": {"cell": {"a": 3.07, "b": 4.261, "c": 17.002}, "sites": [["Fe", "2a", 0, 0, 0], ["Fe", "4j", 0.5, 0, 0.3779], ["Rh", "2c", 0.5, 0.5, 0], ["Rh", "4j", 0.5, 0, 0.1207], ["Pd", "4i", 0, 0, 0.2625]], "relaxed_in": "r²SCAN", "starting_structure": "a calculated one from the Alexandria database"}, "values": {"log_moment_slope_with_log_volume": 0.31, "hydrostatic_bulk_modulus_GPa": 196}, "ground_state": {"method": "r²SCAN", "program": "dft", "energy_above_hull_meV_per_atom": 50, "magnetic_order": "ferromagnetic"}, "notes_on_the_results": {"notes": ["With 2% less and more volume (steps of 0.02 in ln V), and the shape and atoms relaxed, in the same magnetic order, the pressure changes by +4.13 and −3.72 GPa, which is a bulk modulus of 196 GPa. Each 1% of volume changes a by 0.23%, b by 0.36% and c by 0.41%.", "The integral of the spin density's size, which is 1.89 μB per atom, changes by −0.64% when squeezed and by +0.61% when stretched, so d ln m/d ln V is 0.31. The net moment changes by −0.072 and +0.066 μB per formula unit.", "In this method a strain lowers the structure's energy, so it is mechanically unstable, and these results are for it with its symmetry kept.", "The remaining notes are on the crystal's structure and ground state.", "The crystal's relaxation moved far from the starting structure.", "The ground state leaves out spin–orbit coupling, which is strong on Rh, and can change or remove the moments, and with them the order and any gap."]}, "run_times": {"this_property": ["r²SCAN relaxation in a fixed cell, 8 runs (8 atoms, 768 k-points, spin-polarised): from 10 s (1 step) to 31 s (3 steps) on 16 vCPUs, summing to 2.4 min."]}}